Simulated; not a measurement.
{"formula": "NaMg3Si4O11F", "space_group": "C2", "property": "orbital make-up of the electronic states", "method": {"name": "r²SCAN, with Löwdin's projections of the states", "program": "our DFT code", "known_error": "In our tests on 61 crystals, our DFT code and VASP agreed within 0.05 eV on a centre and 1 point on a share nine times in ten, but another choice of orbitals often changes a share by 10 to 60% of itself, and typically moves a centre by 0.1 eV, or by 0.3 for an early metal's d and 0.7 for a metal's p."}, "notes": ["Our DFT code projects the states on free atoms' orbitals, made orthogonal by Löwdin's method, and our own script averages over energy, so counts and shares are approximate.", "A shell's centre is the mean energy of the middle 80% of its filled states, over all its element's atoms, and its marks are the means around their 10% and 90% points. Its count includes its share of the bonds, so a formally empty shell has one too.", "What a shell has below the lowest energy that is counted, as in the 2s bands of N, O and F, is left out, so its count can be short.", "Energies are from the valence-band top, and states are counted down to −12 eV. A shell may have gaps between its marks, so its centre is a mean and needn't be a level. Weight in a distant band can pull a mark far out, and the centre too.", "The shares of the highest filled and the lowest empty state are means over any states that are degenerate with them. Those within 0.3 eV can differ, since a flatter band nearby can outweigh that state.", "The remaining notes are on the crystal's structure and ground state.", "The gap in r²SCAN is typically 20 to 30% too narrow, by our tests."], "caution": "Some of these results are doubtful; see the notes after them.", "structure": {"cell": {"a": 9.654, "b": 17.875, "c": 5.298, "beta": 101.81}, "sites": [["Na", "2a", 0, -0.0008, 0], ["Na", "2b", 0, 0.2256, 0.5], ["Mg", "2a", 0, 0.4721, 0], ["Mg", "2a", 0, 0.6428, 0], ["Mg", "2a", 0, 0.8208, 0], ["Mg", "2b", 0, 0.552, 0.5], ["Mg", "2b", 0, 0.7306, 0.5], ["Mg", "2b", 0, 0.9091, 0.5], ["Si", "4c", 0.2073, 0.4001, 0.7304], ["Si", "4c", 0.2116, 0.0567, 0.7173], ["Si", "4c", 0.2159, 0.3153, 0.2356], ["Si", "4c", 0.2182, 0.1446, 0.221], ["O", "4c", 0.1117, 0.645, 0.711], ["O", "4c", 0.1143, 0.8139, 0.7088], ["O", "4c", 0.1158, 0.5576, 0.2138], ["O", "4c", 0.1229, 0.4776, 0.7245], ["O", "4c", 0.1235, 0.8974, 0.2177], ["O", "4c", 0.1417, 0.9772, 0.7027], ["O", "4c", 0.1479, 0.3502, 0.4664], ["O", "4c", 0.1473, 0.3579, 0.9687], ["O", "4c", 0.154, 0.2294, 0.2088], ["O", "4c", 0.1548, 0.1052, 0.4494], ["O", "4c", 0.1558, 0.1061, 0.944], ["F", "4c", 0.1039, 0.7295, 0.2036]], "relaxed_in": "r²SCAN", "starting_structure": "a calculated one from the Materials Project"}, "values": {"filled_shells": {"Si 3p": {"electrons_per_atom": 0.9, "centre_eV": -4.72, "lower_mark_eV": -7.2, "upper_mark_eV": -2.1}, "O 2p": {"electrons_per_atom": 5.3, "centre_eV": -2.88, "lower_mark_eV": -6.2, "upper_mark_eV": -0.7}, "F 2p": {"electrons_per_atom": 5.8, "centre_eV": -3.62, "lower_mark_eV": -4.8, "upper_mark_eV": -2.5}}, "shares_within_0.3_eV_of_the_valence_band_top_percent": {"O 2p": 95, "Si 3p": 2, "the rest": 2}, "shares_within_0.3_eV_of_the_conduction_band_bottom_percent": {"O 2p": 2, "Si 3p": 1, "the rest": 97}, "shares_of_the_highest_filled_state_percent": {"O 2p": 96, "Si 3p": 2, "the rest": 2}, "shares_of_the_lowest_empty_state_percent": {"the rest": 99}}, "ground_state": {"method": "r²SCAN", "program": "our DFT code", "energy_above_hull_meV_per_atom": 0, "magnetic_order": "none"}, "notes_on_the_results": {"notes": ["The rest of the states lies in shells that aren't named, such as most elements' outer s, or in no orbital, as between the atoms. At the conduction-band bottom it is so large that the named shells are a poor description. Most metals' empty p shells aren't projected on, so their neighbours' counts and shares take in part of that weight."]}, "run_times": {"this_property": ["Our DFT code, r²SCAN single point with density of states (40 atoms, 45 k-points, 539-point k-mesh for the density of states): 4.5 min on 16 vCPUs (Intel Xeon)."]}}